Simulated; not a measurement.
{"material": "amorphous Fe₆₁Co₁₉Zr₁₄B₆", "nominal_atomic_percent": {"B": 6.0, "Co": 19.0, "Fe": 61.0, "Zr": 14.0}, "how_its_cells_were_made": "The learned potential PET-OMat-S 1.0 cooled 4 melts of about 100 atoms (starting temperature 3100 to 3500 K) at 85 to 97 K/ps, with its pressure corrected to DFT's, to 45% of their starting temperature, and then to 300 K in a few ps. VASP, in r²SCAN at one k-point, with collinear spin from a ferromagnetic start, then relaxed each glass's atoms and volume at 0 K. So fast a quench leaves more disorder than a real glass has, and the composition may really crystallise or unmix.", "cell": "Number 2 of 4. One cell's values scatter about the glass's.", "atoms_in_the_cell": {"B": 6, "Co": 20, "Fe": 62, "Zr": 14}, "structure": {"method": "A learned potential's quench, relaxed in r²SCAN by VASP.", "cubic_cell_side_angstrom": 10.939, "positions_angstrom": {"B": [[1.95, 10.42, 3.76], [1.44, 7.98, 7.95], [3.94, 3.1, 8.72], [4.3, 1.74, 4.79], [9.83, 9.98, 4.08], [4.79, 10.68, 7.25]], "Co": [[4.68, 6.47, 9.8], [6.79, 5.21, 9.6], [10.13, 8.14, 8.01], [4.23, 3.82, 4.39], [8.96, 10.13, 7.14], [10.33, 8.57, 5.62], [7.32, 1.49, 1.21], [0.09, 1.46, 6.96], [3.27, 6.51, 5.11], [9.78, 5.85, 6.62], [2.23, 2.55, 7.88], [0.78, 6.77, 4.42], [8.71, 5.85, 0.01], [7.67, 3.79, 0.56], [1.95, 8.09, 1.01], [8.26, 3.0, 3.81], [4.27, 8.81, 6.36], [9.23, 0.02, 0.67], [1.85, 8.47, 5.92], [5.59, 0.2, 5.35]], "Fe": [[4.51, 4.13, 10.48], [0.08, 0.17, 2.67], [10.91, 2.48, 4.6], [7.56, 0.2, 9.78], [5.73, 5.55, 0.91], [0.75, 9.05, 9.59], [0.59, 8.83, 3.33], [9.18, 9.14, 2.29], [3.51, 6.96, 7.54], [6.82, 7.44, 10.43], [10.23, 4.79, 4.38], [0.48, 9.97, 7.27], [8.54, 6.65, 8.72], [3.21, 4.52, 6.56], [8.54, 0.44, 2.89], [0.04, 2.73, 9.04], [5.41, 2.95, 1.38], [8.79, 4.94, 2.32], [9.07, 2.07, 10.41], [1.42, 0.59, 8.89], [2.59, 5.67, 0.32], [6.59, 9.43, 6.71], [2.34, 10.33, 1.81], [0.62, 0.76, 0.25], [8.8, 1.7, 8.0], [9.33, 7.19, 4.03], [6.11, 7.1, 7.81], [7.83, 8.96, 8.78], [10.56, 4.22, 0.1], [1.09, 4.4, 2.17], [8.99, 4.15, 8.97], [9.17, 3.46, 6.32], [9.21, 8.3, 10.63], [2.26, 2.51, 5.55], [7.12, 9.63, 0.64], [5.93, 1.7, 3.37], [5.4, 5.72, 5.79], [7.83, 5.45, 4.8], [3.6, 4.28, 2.1], [6.42, 10.22, 2.9], [5.09, 4.75, 8.0], [2.72, 7.65, 9.78], [0.35, 0.06, 5.02], [1.83, 4.53, 4.46], [3.0, 8.54, 3.79], [2.35, 6.45, 2.68], [6.39, 4.33, 3.1], [0.14, 9.46, 0.83], [8.01, 9.29, 4.56], [1.22, 6.28, 6.66], [2.74, 10.19, 10.5], [4.68, 6.1, 3.11], [3.88, 0.89, 8.9], [10.0, 10.76, 9.26], [8.17, 7.6, 6.42], [0.55, 3.96, 6.83], [4.14, 10.65, 3.54], [4.5, 2.02, 6.97], [2.82, 9.54, 8.13], [7.46, 5.09, 7.22], [6.57, 0.63, 7.63], [2.69, 4.96, 8.86]], "Zr": [[4.49, 8.24, 1.3], [2.31, 2.74, 10.73], [6.4, 2.63, 9.3], [10.71, 6.72, 1.62], [7.43, 7.2, 2.11], [2.78, 0.12, 5.99], [5.18, 9.29, 9.26], [0.29, 6.07, 9.29], [6.42, 3.11, 5.78], [5.73, 8.1, 4.5], [4.87, 0.48, 0.79], [10.03, 2.53, 1.97], [8.53, 0.9, 5.39], [2.46, 1.88, 3.0]]}}, "density": {"method": "The volume that VASP's r²SCAN gave after the learned potential's quench.", "known_error": "Against 31 measured amorphous metals it was 3% high on average, and its root-mean-square error in a change was 9%.", "g_per_cm3": 7.59}}